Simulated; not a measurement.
{"formula": "Ga2Se5", "space_group": "C2/m", "property": "Seebeck coefficient against doping and temperature", "of": {"carriers": "holes"}, "method": {"name": "Boltzmann equation at a constant relaxation time, on r²SCAN's bands with spin–orbit coupling and without rVV10", "program": "The DFT code and BoltzTraP2 26.3.1"}, "notes": ["BoltzTraP2 interpolated the bands from 624 k-points that symmetry leaves distinct, and misses further points near the edges by about 3 meV.", "Each mass is that of one parabolic band with as many holes and the same conductivity or Seebeck coefficient.", "The values without an axis are for grains of all orientations side by side. In so low a symmetry the axes are the conductivity's principal ones, which are found anew at each doping and temperature.", "While one sign of carrier conducts, the coefficient depends on how the relaxation time changes with energy, and not on its length. The second set of values has scattering in proportion to the density of states, which in doped crystals missed measurements by more, nearly always falling short, and sometimes had the wrong sign.", "The highest power factor is sought among the dopings of 10¹⁷ to 10²¹ per cm³ that give the coefficient the carriers' own sign, and leave the Fermi level within 0.5 eV of the gap.", "Doping only moves the Fermi level in the static crystal's bands, which is crude at 10²¹ per cm³. Phonon drag and polarons are left out, and whether the crystal can be so doped or so heated isn't calculated.", "The remaining notes are on the crystal's structure and ground state.", "The gap in r²SCAN+rVV10 is typically 20 to 30% too narrow, by our tests."], "caution": "Some of these results are doubtful; see the notes after them.", "values": {"net_doping_per_cm3": [1e+18, 1e+19, 1e+20, 1e+21], "seebeck_coefficient_microvolt_per_K": {"300 K": [526, 332, 171, 56], "600 K": [651, 454, 264, 100], "900 K": [710, 514, 318, 140]}, "seebeck_coefficient_with_scattering_by_density_of_states_microvolt_per_K": {"300 K": [444, 249, 84, 6], "600 K": [551, 354, 168, 36], "900 K": [614, 422, 229, 70]}, "seebeck_coefficient_by_axis_microvolt_per_K": {"best conducting": {"300 K": [541, 348, 187, 57], "600 K": [664, 467, 275, 103], "900 K": [720, 523, 327, 147]}, "second": {"300 K": [501, 306, 140, 46], "600 K": [618, 421, 234, 83], "900 K": [680, 482, 288, 115]}, "third": {"300 K": [557, 362, 193, 71], "600 K": [677, 479, 286, 118], "900 K": [730, 534, 337, 151]}}, "conductivity_over_relaxation_time_1e18_per_ohm_m_s": {"300 K": [0.037, 0.37, 3.7, 31], "600 K": [0.034, 0.33, 3.3, 26], "900 K": [0.028, 0.28, 2.7, 22]}, "conductivity_over_relaxation_time_by_axis_1e18_per_ohm_m_s": {"best conducting": {"300 K": [0.056, 0.56, 6.0, 59], "600 K": [0.058, 0.58, 5.8, 49], "900 K": [0.05, 0.5, 5.0, 42]}, "second": {"300 K": [0.045, 0.45, 3.9, 22], "600 K": [0.032, 0.31, 2.9, 19], "900 K": [0.023, 0.22, 2.1, 15]}, "third": {"300 K": [0.0097, 0.098, 1.1, 11], "600 K": [0.011, 0.11, 1.1, 10], "900 K": [0.01, 0.1, 1.0, 9.1]}}, "undoped_seebeck_coefficient_microvolt_per_K": {"900 K": -388}, "undoped_seebeck_coefficient_with_scattering_by_density_of_states_microvolt_per_K": {"900 K": -695}, "undoped_seebeck_coefficient_by_axis_microvolt_per_K": {"best conducting": {"900 K": -443}, "second": {"900 K": -370}, "third": {"900 K": -91}}, "undoped_conductivity_over_relaxation_time_1e18_per_ohm_m_s": {"900 K": 0.0017}, "undoped_conductivity_over_relaxation_time_by_axis_1e18_per_ohm_m_s": {"best conducting": {"900 K": 0.0034}, "second": {"900 K": 0.0011}, "third": {"900 K": 0.00057}}, "undoped_carriers_of_each_sign_per_cm3": {"900 K": 1.7e+16}, "fermi_level_below_the_valence_band_top_eV": {"300 K": [-0.09, -0.03, 0.06, 0.2], "600 K": [-0.25, -0.13, 0.0, 0.18], "900 K": [-0.44, -0.26, -0.07, 0.15]}, "conductivity_mass_in_electron_masses": {"300 K": [0.76, 0.76, 0.76, 0.91], "600 K": [0.84, 0.84, 0.86, 1.1], "900 K": [1.0, 1.0, 1.0, 1.3]}, "seebeck_mass_in_electron_masses": {"300 K": [1.3, 1.3, 1.6, 1.9], "600 K": [1.7, 1.7, 1.8, 1.8], "900 K": [1.8, 1.8, 1.8, 1.8]}, "highest_power_factor_over_relaxation_time_1e10_W_per_m_K2_s": {"300 K": 14, "600 K": 32, "900 K": 45}, "doping_at_that_power_factor_per_cm3": {"300 K": 3e+20, "600 K": 4e+20, "900 K": 7e+20}, "seebeck_coefficient_at_that_power_factor_microvolt_per_K": {"300 K": 108, "600 K": 156, "900 K": 170}, "gap_of_these_bands_eV": 1.4}, "structure": {"cell": {"a": 12.459, "b": 3.781, "c": 9.109, "beta": 125.78}, "sites": [["Ga", "4i", 0.3789, 0, 0.6026], ["Se", "2a", 0, 0, 0], ["Se", "4i", 0.1797, 0, 0.6031], ["Se", "4i", 0.4145, 0, 0.115]], "relaxed_in": "r²SCAN+rVV10", "starting_structure": "a calculated one from the Open Quantum Materials Database"}, "ground_state": {"method": "r²SCAN+rVV10", "program": "dft", "energy_above_hull_meV_per_atom": 33, "magnetic_order": "none"}, "notes_on_the_results": {"notes": ["The bands have a gap of 1.40 eV, against a gap of 1.42 eV without spin–orbit coupling.", "Within 0.3 eV of their top, the valence bands have maxima at the zone-boundary point k = (0, 0, 0.5) (one valley) and at a point near k = (0.01, 0.19, 0) (2 valleys, 0.08 eV lower). Here k is in the reciprocal axes of the conventional cell. Valleys with a barrier of under 15 meV between them count as one.", "The undoped values hang on the gap, and the coefficient above all on the assumption that electrons and holes have the same relaxation time. At 900 K they hold only for a perfect crystal, since a real one's defects can outnumber so few carriers. At 300 and 600 K the gap is too wide for the sums to give them.", "The remaining notes are on the crystal's structure and ground state.", "An estimate puts this formula's other structure higher. It rests on a stored DFT result in the DFT code's r²SCAN+D4, shifted by a fit to the scale of the DFT code's r²SCAN+rVV10. Only the shift depends on a structure that a learned potential relaxed."], "on_the_method": {"known_error": "In our only tests with gaps over 1 eV in r²SCAN, on three oxides and TiCoSb, whose gaps reach 2.2 eV, it fell short of all 14 measured coefficients, typically by a third."}}, "run_times": {"this_property": ["r²SCAN single point, 2 runs (7 atoms): 4 s (60 k-points) and 11 s (225 k-points) on 4 vCPUs.", "r²SCAN single point with band energies, 3 runs (7 atoms, 60 k-points): from 5 s (bands at 30 k-points) to 13 s (bands at 35 k-points) on 4 vCPUs, summing to 31 s.", "r²SCAN+SOC single point with band energies, 4 runs (7 atoms, 60 k-points): from 17 s (bands at 64 k-points) to 34 s (bands at 260 k-points) on 16 vCPUs (AMD EPYC), summing to 1.8 min.", "BoltzTraP2, band interpolation and Boltzmann transport (7 atoms, 6 bands, 624 irreducible k-points): 20 s on 4 vCPUs (Intel Xeon).", "BoltzTraP2, band interpolation and search for valleys (7 atoms, 6 bands, 624 irreducible k-points): 19 s on 4 vCPUs (Intel Xeon).", "Together these used 34 vCPU-minutes."]}}